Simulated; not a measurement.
{"formula": "V2FePt9", "space_group": "P4/mmm", "property": "Bader charges", "method": {"name": "r²SCAN, with Bader's analysis of the density", "program": "our DFT code", "known_error": "In our tests on over 100 crystals, our DFT code's and VASP's mean charges of an element differed by 0.01 e in the median, and by about 0.3 e at most, in perchlorates, where our DFT code's match a calculation with all the electrons."}, "notes": ["Sites are numbered by element in the order of the structure's list, and are given only where an element's atoms differ by 0.05 e or more.", "A Bader charge is not an oxidation state: in a salt it's usually smaller, and in an alloy it also counts how the atoms share the space.", "Our own script averages the atoms' charges, and gives any maximum of the density on a bond between two like atoms of a non-metal or metalloid to those atoms.", "Electrons between the atoms, as in an electride, count as an atom's unless the density has a maximum there.", "The values leave out spin–orbit coupling.", "The remaining notes are on the crystal's structure and ground state.", "r²SCAN can give a metal moments that are too large, or that the real one lacks, and can choose the wrong order."], "caution": "The crystal's structure or ground state is in some doubt; see the notes after the results.", "values": {"mean_charges_e": {"V": 1.43, "Fe": 1.03, "Pt": -0.43}, "charges_of_unlike_sites_e": {"Pt1": -0.38, "Pt2": -0.45, "Pt3": -0.46, "Pt4": -0.42}, "mean_basin_volumes_Å3": {"V": 9.1, "Fe": 9.7, "Pt": 16.6}}, "structure": {"cell": {"a": 3.885, "c": 11.734}, "sites": [["V", "2g", 0, 0, 0.3297], ["Fe", "1a", 0, 0, 0], ["Pt", "1c", 0.5, 0.5, 0], ["Pt", "2e", 0, 0.5, 0.5], ["Pt", "2h", 0.5, 0.5, 0.3341], ["Pt", "4i", 0, 0.5, 0.1678]], "relaxed_in": "r²SCAN", "starting_structure": "a calculated one from the Alexandria database"}, "ground_state": {"method": "r²SCAN", "program": "our DFT code", "energy_above_hull_meV_per_atom": 0, "magnetic_order": "antiferromagnetic", "kind_of_order_is_decided_in_this_method": false}, "notes_on_the_results": {"notes": ["The remaining notes are on the crystal's structure and ground state.", "The magnetic order is undecided, since the lowest states are too close to rank with confidence."]}, "run_times": {"this_property": ["Our DFT code, r²SCAN single point with Bader charges (24 atoms, 324 k-points, spin-polarised): 72 s on 16 vCPUs (AMD EPYC)."]}}